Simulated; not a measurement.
{"formula": "Pa5NpN6", "space_group": "C2/m", "property": "magnetic ground state among collinear orders", "method": {"name": "r²SCAN", "program": "dft", "known_error": "On compounds of Ce, Yb and the actinides in our tests, it told rightly whether a magnet has a net moment or is an antiferromagnet in 29 of 41, and gave moments to 30 of 43 that have no magnetic order."}, "notes": ["The moments are spins alone, and a site's is that within a sphere whose radius is about 0.4 of its atom's shortest bond.", "The values with spin–orbit coupling rest on a further run, with no atom moved and the spins started along c. All the others leave it out. A small change in an actinide's spin doesn't show that the coupling matters little.", "Few compounds of Pa have been made, so a missing competing phase is likelier than usual.", "A partly filled 5f shell has several states in r²SCAN, and a calculation can end in one that is up to 0.1 eV per atom above the lowest, with another gap and another ranking of the magnetic orders. In our tests, r²SCAN's volumes for metals with moments on uranium, plutonium or americium ran from 6% too small to 15% too large.", "The moments on neptunium are the spins alone, without the orbital moment, which opposes the spin and is usually as large or larger. The real moments on neptunium, and their order, may be quite different, and in many such metals they vanish.", "DFT can miss strong correlation in the 5f bands of protactinium and neptunium, so the real states at the Fermi level may be quite different.", "r²SCAN can give a metal moments that are too large, or that the real one lacks, and can choose the wrong order."], "caution": "Some of these results are doubtful; see the notes after them.", "structure": {"cell": {"a": 6.051, "b": 10.482, "c": 6.05, "beta": 109.5}, "sites": [["Pa", "2a", 0, 0, 0], ["Pa", "4g", 0, 0.335, 0], ["Pa", "4h", 0, 0.1669, 0.5], ["Np", "2d", 0, 0.5, 0.5], ["N", "4i", 0.2458, 0, 0.751], ["N", "8j", 0.2464, 0.1688, 0.2465]], "relaxed_in": "r²SCAN", "starting_structure": "a calculated one from the Alexandria database"}, "values": {"magnetic_order": "antiferromagnetic", "kind_of_order_is_decided_in_this_method": false, "net_moment_μB_per_formula_unit": 0.0, "site_moments_μB": {"Np": [2.84, -2.84]}, "with_spin_orbit": {"sizes_of_spin_moments_μB": {"Np": 2.66}}, "without_it_on_the_same_k_points": {"sizes_of_spin_moments_μB": {"Np": 2.85}}, "list_of_orders": [{"order": "the ground state's order (spins opposed in 3/4 of the Np–Np pairs at 6.05 Å and all at 6.97 Å)", "energy_meV_per_magnetic_atom": -2.5}, {"order": "spins opposed in half of the Np–Np pairs at 6.05 Å and none at 6.97 Å", "energy_meV_per_magnetic_atom": 0.0}, {"order": "parallel spins", "energy_meV_per_magnetic_atom": 0}, {"order": "spins opposed in half of the Np–Np pairs at 6.05 Å and all at 6.97 Å", "energy_meV_per_magnetic_atom": 1.0}]}, "ground_state": {"method": "r²SCAN", "program": "dft", "energy_above_hull_meV_per_atom": 0}, "notes_on_the_results": {"notes": ["By their coarse meshes of k-points, the list's energies can be several meV off.", "The magnetic order is undecided, since the lowest states are too close to rank with confidence. One of them has a net moment of 3.3 μB per formula unit, and the values are for another. Spins are opposed in 3/4 of the Np–Np pairs at 6.05 Å and in all at 6.98 Å. With its spins parallel, the net moment is 3.34 μB per formula unit, which counts the spin outside the spheres too.", "This is the lowest state found from seven collinear starts. The list's distances and energies, per Np, are from rougher runs with fewer k-points, on the structure relaxed from parallel spins. With the two compared states relaxed and with the full k-points, this state lies 1.6 meV per Np below parallel spins. The list leaves out further states, from +1.7 up."]}}